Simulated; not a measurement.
{"material": "YIr on Ga₂AsSb(110)", "family": "metallic compounds on III–V and II–VI semiconductors", "design": {"semiconductor": "Ga2AsSb", "face": "(110)", "contact": "YIr"}, "name": "YIr on Ga₂AsSb(110)", "semiconductor": "Ga2AsSb", "semiconductor_face": "(110)", "contact": "YIr", "contact_structure": "relaxed from COD 1523282", "contact_space_group": "Pm-3m", "spin": "none, so any magnetic order is left out", "terminating_element": null, "segregated_element": null, "method": "Periodic cells of alternating semiconductor and contact, each with two interfaces and its own orientation of the contact, which takes the strain. The learned potential PET-MAD chose each cell's endings and arrangement. Our DFT code then relaxed all but the semiconductor's middle in r²SCAN (PAW, 480 eV). A barrier joins r²SCAN's Fermi level to the bulk's HSE06 band edges through the electrostatic potential in that middle, with spin–orbit coupling in the valence edge. It and the interface energy are means of the cell's two interfaces. The interface energy is against the bulk semiconductor and the strained contact, whose strain energy is the learned potential's, at the chemical potentials given, which are in the middle of any range that is left free, and against the pure element for any added atoms. That with no reservoir has each cell at the potentials that favour it least, of those that the two crystals allow with the difference between the two mixed elements held as given. A relaxation has settled once its forces are under 0.12 eV/Å and the next step promises under 0.03 eV, or once they are under 0.35 eV/Å and two steps have gained under 0.03 eV.", "check_against_measurements": {"summary": "This method failed its comparison with measurements on such contacts. Against 47 published barriers of cleanly laid contacts on III–V crystals, nearly all pure metals and two on an antimony-covered face, it was 0.30 eV off (root mean square), and 0.19 eV too low on average. The difference between two contacts on one crystal was 0.22 eV off, which is worse than the 0.17 eV of predicting none, though the difference between two semiconductors under one metal did beat that. These compounds, the ordered alloys and interface energies are unchecked. So these values are this method's, and aren't known to be a real contact's.", "properties": {}}, "notes": ["arsenic's chemical potential is against its layers as r²SCAN relaxed them, which lie much further apart than in grey arsenic", "every interface is clean and at 0 K; the search lets the outer 3 to 4 Å of each crystal mix, which for a reactive metal can take up most or all of the contact, as that may be only 11 Å thick", "the search is short and can miss the lowest arrangement, and the barriers have no image lowering or band bending", "the k-mesh is shifted to leave out the zone's centre, so states at a band's very edge aren't sampled; a negative barrier means that the Fermi level lies in the band, and its size is rough", "VASP supplied the band edges' small steps from the k-mesh to the true extrema, and the spin–orbit shift", "the two mixed elements' chemical potentials differ as the energies of formation of GaAs and GaSb do, or as nearly as the contact allows", "Ga₂AsSb is an ordered crystal, which stands for the alloy with equal parts", "a parent compound's calculated gap is 0.2 to 0.4 eV too narrow, so this crystal's is probably narrower than the real alloy's"], "caution": "Some of these results are doubtful; see the notes after them.", "electron_barrier_eV": 0.14, "hole_barrier_eV": 0.27, "hse06_band_gap_eV": 0.41, "interface_energy_J_per_m2": -0.21, "interface_energy_with_no_reservoir_J_per_m2": 0.53, "values_are": "means over the cells", "cells_without_a_result": 0, "barrier_standard_error_eV": 0.16, "barrier_standard_error_is": "from the difference between a cell's two interfaces", "chemical_potentials_against_the_elements_eV": {"Ga": -0.2, "As": -0.63, "Sb": -0.2, "Y": -0.88, "Ir": -0.88}, "cells": [{"contact_face": "(110)", "contact_strains_percent": [-0.2, -0.2], "area_angstrom2": 49.3, "formula": "As13Ga27Ir15Sb12Y19", "electron_barrier_eV": 0.25, "hole_barrier_eV": 0.16, "interface_energy_J_per_m2": -0.32, "rough_electron_barriers_at_the_semiconductors_upper_and_lower_faces_from_the_field_in_its_middle_eV": [0.57, -0.06], "depth_of_the_deepest_atom_whose_bonding_differs_from_the_bulks_angstrom": 4.1, "k_mesh": [4, 4, 1], "largest_force_eV_per_angstrom": 0.078, "relaxation_settled": true, "thickest_mixed_layer_angstrom": 3.6, "contact_atoms": 34, "contact_atoms_over_3.6_angstrom_from_the_semiconductors": 16, "structure_from_the_learned_potential": {"lattice_angstrom": [[0.0, 5.905, 0.0], [-8.351, 0.0, 0.0], [-2.165, -2.009, 40.916]], "species": ["Y", "Y", "Ir", "Ir", "Y", "Ir", "Ga", "Ir", "Ir", "Y", "Y", "Ga", "Ga", "Y", "As", "As", "Sb", "Ga", "Sb", "Ga", "As", "As", "Ga", "Ga", "Ga", "Ga", "Sb", "Sb", "As", "Ga", "As", "Ga", "Ga", "Sb", "Ga", "Sb", "As", "Ga", "As", "Ga", "Ga", "Sb", "Ga", "Sb", "As", "Ga", "As", "Ga", "Ga", "Sb", "Ga", "Sb", "As", "Ga", "Ga", "Ga", "Ga", "As", "Y", "Sb", "Y", "Sb", "As", "Ga", "Y", "Y", "Ir", "Ga", "Y", "Y", "Y", "Ir", "Ir", "Ir", "Y", "Ir", "Y", "Ir", "Y", "Ir", "Y", "Ir", "Y", "Ir", "Y", "Ir"], "cartesian_positions_angstrom": [[-7.63, 0.686, -18.384], [-4.894, 2.74, -18.257], [-7.65, 3.687, -18.304], [-2.13, 1.64, -18.271], [-2.108, 4.632, -18.138], [-4.833, 5.721, -18.167], [-0.616, 2.569, -16.468], [-6.417, 1.884, -15.967], [-0.692, 5.973, -15.882], [-6.333, 4.803, -15.752], [-3.358, 1.006, -15.694], [-2.042, 4.075, -14.84], [-5.422, 2.546, -13.857], [0.029, 1.8, -13.765], [-4.154, 4.653, -13.645], [-8.297, 4.728, -13.588], [-2.211, 1.616, -11.678], [-4.101, 5.729, -11.404], [-6.186, 1.479, -11.452], [-0.137, 5.874, -11.329], [-0.004, 4.411, -9.369], [-4.146, 4.42, -9.329], [-2.094, 3.021, -9.456], [-6.231, 3.094, -9.396], [-0.006, 5.806, -7.29], [-4.168, 5.825, -7.278], [-2.079, 1.485, -7.328], [-6.269, 1.482, -7.32], [-4.176, 4.429, -5.22], [-6.264, 3.055, -5.22], [-8.351, 4.429, -5.22], [-2.088, 3.055, -5.22], [-4.176, 5.803, -3.132], [-6.264, 1.476, -3.132], [-8.351, 5.803, -3.132], [-2.088, 1.476, -3.132], [-4.176, 4.429, -1.044], [-6.264, 3.055, -1.044], [-8.351, 4.429, -1.044], [-2.088, 3.055, -1.044], [-4.176, 5.803, 1.044], [-6.264, 1.476, 1.044], [-8.351, 5.803, 1.044], [-2.088, 1.476, 1.044], [-4.176, 4.429, 3.132], [-6.264, 3.055, 3.132], [-8.351, 4.429, 3.132], [-2.088, 3.055, 3.132], [-4.176, 5.803, 5.22], [-6.264, 1.476, 5.22], [-8.351, 5.803, 5.22], [-2.088, 1.476, 5.22], [-8.522, 4.607, 7.519], [-1.81, 2.732, 7.439], [-3.892, 5.341, 7.592], [-5.576, 1.332, 7.91], [-1.7, 0.433, 8.529], [-4.032, 3.14, 8.659], [-6.357, 4.558, 9.519], [-7.304, 1.577, 10.075], [-1.723, 3.172, 10.377], [-2.669, 6.17, 11.182], [-5.748, 4.538, 12.3], [-7.829, 2.95, 12.381], [-5.006, 1.663, 12.685], [-8.33, 5.859, 12.846], [-1.939, 2.182, 12.991], [-3.241, 4.263, 13.102], [-5.645, 4.564, 15.225], [-8.409, 2.629, 15.315], [-2.832, 0.66, 15.315], [-2.838, 3.626, 15.44], [-5.647, 1.565, 15.427], [-8.399, 5.576, 15.571], [-6.99, 0.65, 17.812], [-7.01, 3.607, 17.77], [-4.252, 2.602, 17.785], [-4.233, 5.52, 17.749], [-1.464, 4.59, 17.827], [-1.461, 1.66, 17.766], [-5.64, 4.567, 20.224], [-5.608, 1.621, 20.286], [-2.866, 0.656, 20.207], [-2.882, 3.56, 20.252], [-8.393, 2.648, 20.183], [-8.398, 5.638, 20.215]]}, "structure_relaxed_in_r2scan": {"lattice_angstrom": [[0.0, 5.905, 0.0], [-8.351, 0.0, 0.0], [-2.153, -2.013, 40.941]], "species": ["Y", "Y", "Ir", "Ir", "Y", "Ir", "Ga", "Ir", "Ir", "Y", "Y", "Ga", "Ga", "Y", "As", "As", "Sb", "Ga", "Sb", "Ga", "As", "As", "Ga", "Ga", "Ga", "Ga", "Sb", "Sb", "As", "Ga", "As", "Ga", "Ga", "Sb", "Ga", "Sb", "As", "Ga", "As", "Ga", "Ga", "Sb", "Ga", "Sb", "As", "Ga", "As", "Ga", "Ga", "Sb", "Ga", "Sb", "As", "Ga", "Ga", "Ga", "Ga", "As", "Y", "Sb", "Y", "Sb", "As", "Ga", "Y", "Y", "Ir", "Ga", "Y", "Y", "Y", "Ir", "Ir", "Ir", "Y", "Ir", "Y", "Ir", "Y", "Ir", "Y", "Ir", "Y", "Ir", "Y", "Ir"], "cartesian_positions_angstrom": [[-7.642, 0.694, -18.394], [-4.894, 2.733, -18.248], [-7.64, 3.718, -18.305], [-2.152, 1.639, -18.252], [-2.116, 4.63, -18.133], [-4.846, 5.712, -18.176], [-0.577, 2.553, -16.486], [-6.399, 1.854, -15.951], [-0.709, 5.973, -15.875], [-6.309, 4.819, -15.774], [-3.348, 1.02, -15.685], [-2.018, 4.066, -14.853], [-5.46, 2.585, -13.855], [0.024, 1.795, -13.752], [-4.14, 4.648, -13.658], [-8.276, 4.727, -13.589], [-2.213, 1.597, -11.67], [-4.109, 5.722, -11.416], [-6.194, 1.464, -11.454], [-0.14, 5.854, -11.328], [-0.011, 4.407, -9.359], [-4.153, 4.423, -9.333], [-2.103, 3.018, -9.46], [-6.238, 3.09, -9.401], [-0.006, 5.806, -7.284], [-4.172, 5.826, -7.276], [-2.082, 1.484, -7.332], [-6.271, 1.484, -7.324], [-4.176, 4.429, -5.22], [-6.264, 3.055, -5.22], [-8.351, 4.429, -5.22], [-2.088, 3.055, -5.22], [-4.176, 5.803, -3.132], [-6.264, 1.476, -3.132], [-8.351, 5.803, -3.132], [-2.088, 1.476, -3.132], [-4.176, 4.429, -1.044], [-6.264, 3.055, -1.044], [-8.351, 4.429, -1.044], [-2.088, 3.055, -1.044], [-4.176, 5.803, 1.044], [-6.264, 1.476, 1.044], [-8.351, 5.803, 1.044], [-2.088, 1.476, 1.044], [-4.176, 4.429, 3.132], [-6.264, 3.055, 3.132], [-8.351, 4.429, 3.132], [-2.088, 3.055, 3.132], [-4.176, 5.803, 5.22], [-6.264, 1.476, 5.22], [-8.351, 5.803, 5.22], [-2.088, 1.476, 5.22], [-8.528, 4.607, 7.589], [-1.801, 2.733, 7.43], [-3.912, 5.336, 7.604], [-5.567, 1.327, 7.883], [-1.745, 0.431, 8.51], [-4.037, 3.132, 8.641], [-6.345, 4.528, 9.522], [-7.27, 1.544, 10.064], [-1.71, 3.248, 10.327], [-2.675, 6.242, 11.196], [-5.798, 4.511, 12.336], [-7.835, 2.911, 12.323], [-5.036, 1.655, 12.678], [-8.359, 5.841, 12.843], [-1.893, 2.263, 12.987], [-3.285, 4.282, 13.076], [-5.622, 4.579, 15.246], [-8.392, 2.654, 15.311], [-2.815, 0.704, 15.322], [-2.805, 3.689, 15.422], [-5.634, 1.575, 15.439], [-8.394, 5.603, 15.558], [-6.98, 0.651, 17.826], [-6.992, 3.604, 17.784], [-4.238, 2.614, 17.807], [-4.213, 5.534, 17.772], [-1.444, 4.6, 17.842], [-1.444, 1.667, 17.788], [-5.619, 4.567, 20.255], [-5.596, 1.618, 20.288], [-2.851, 0.662, 20.235], [-2.873, 3.561, 20.257], [-8.374, 2.637, 20.206], [-8.372, 5.617, 20.232]]}}, {"contact_face": "(100)", "contact_strains_percent": [5.9, -0.2], "area_angstrom2": 74.0, "formula": "As18Ga32Ir24Sb18Y32", "electron_barrier_eV": 0.03, "hole_barrier_eV": 0.39, "interface_energy_J_per_m2": -0.11, "depth_of_the_deepest_atom_whose_bonding_differs_from_the_bulks_angstrom": 4.2, "k_mesh": [4, 4, 1], "largest_force_eV_per_angstrom": 0.081, "relaxation_settled": true, "thickest_mixed_layer_angstrom": 2.2, "contact_atoms": 56, "contact_atoms_over_3.6_angstrom_from_the_semiconductors": 39, "structure_from_the_learned_potential": {"lattice_angstrom": [[4.176, 5.905, 0.0], [-8.351, 5.905, 0.0], [-4.012, -1.401, 39.948]], "species": ["Ir", "Ir", "Ir", "Ir", "Ir", "Ir", "Y", "Y", "Y", "Y", "Y", "Y", "As", "Sb", "Ga", "Sb", "Ga", "Sb", "Y", "As", "As", "Ga", "As", "Ga", "Ga", "Ga", "Ga", "Ga", "Sb", "Sb", "Sb", "As", "Ga", "As", "Ga", "As", "Ga", "Ga", "Sb", "Ga", "Sb", "Ga", "Sb", "As", "Ga", "As", "Ga", "As", "Ga", "Ga", "Sb", "Ga", "Sb", "Ga", "Sb", "As", "Ga", "As", "Ga", "As", "Ga", "Ga", "Sb", "Ga", "Sb", "Ga", "Sb", "As", "Ga", "As", "As", "Ga", "Ga", "Ga", "Y", "Ga", "Sb", "Ga", "Sb", "Sb", "As", "As", "Y", "Y", "Y", "Y", "Y", "Y", "Ir", "Ir", "Ir", "Ir", "Ir", "Ir", "Y", "Y", "Y", "Y", "Y", "Y", "Ir", "Ir", "Ir", "Ir", "Ir", "Ir", "Y", "Y", "Y", "Y", "Y", "Y", "Ir", "Ir", "Ir", "Ir", "Ir", "Ir", "Y", "Y", "Y", "Y", "Y", "Y"], "cartesian_positions_angstrom": [[-5.947, 9.22, -15.829], [-2.449, 2.309, -15.758], [-0.342, 5.233, -15.743], [-3.091, 7.238, -15.726], [-8.064, 6.235, -15.737], [-5.201, 4.297, -15.697], [-5.607, 6.821, -14.311], [1.987, 5.582, -14.114], [-0.171, 2.675, -14.103], [-0.546, 7.758, -14.021], [-3.489, 9.632, -13.997], [-2.583, 4.959, -13.959], [-5.117, 4.41, -12.93], [-6.103, 8.99, -12.155], [-4.322, 11.675, -11.745], [1.935, 7.667, -11.714], [-0.251, 5.647, -11.667], [-2.649, 7.28, -11.593], [-5.522, 6.226, -10.769], [-4.054, 10.55, -9.352], [-0.057, 4.567, -9.387], [-6.23, 9.276, -9.489], [-4.208, 4.278, -9.3], [-2.16, 8.841, -9.457], [-2.066, 3.056, -9.403], [-4.191, 5.717, -7.298], [-0.037, 5.849, -7.272], [-4.135, 11.782, -7.239], [-6.213, 7.445, -7.447], [-2.158, 7.361, -7.297], [2.092, 7.381, -7.317], [-4.176, 4.429, -5.22], [-2.088, 8.96, -5.22], [-4.176, 10.334, -5.22], [2.088, 3.055, -5.22], [0.0, 4.429, -5.22], [-2.088, 3.055, -5.22], [-4.176, 5.803, -3.132], [-2.088, 7.381, -3.132], [-4.176, 11.708, -3.132], [-6.264, 7.381, -3.132], [0.0, 5.803, -3.132], [2.088, 7.381, -3.132], [-4.176, 4.429, -1.044], [-2.088, 8.96, -1.044], [-4.176, 10.334, -1.044], [2.088, 3.055, -1.044], [0.0, 4.429, -1.044], [-2.088, 3.055, -1.044], [-4.176, 5.803, 1.044], [-2.088, 7.381, 1.044], [-4.176, 11.708, 1.044], [-6.264, 7.381, 1.044], [0.0, 5.803, 1.044], [2.088, 7.381, 1.044], [-4.176, 4.429, 3.132], [-2.088, 8.96, 3.132], [-4.176, 10.334, 3.132], [2.088, 3.055, 3.132], [0.0, 4.429, 3.132], [-2.088, 3.055, 3.132], [-4.176, 5.803, 5.22], [-2.088, 7.381, 5.22], [-4.176, 11.708, 5.22], [-6.264, 7.381, 5.22], [0.0, 5.803, 5.22], [2.088, 7.381, 5.22], [-4.261, 4.275, 7.163], [-3.132, 8.251, 7.389], [-4.338, 10.403, 7.359], [-0.063, 4.54, 7.34], [-2.079, 3.093, 7.382], [1.956, 3.071, 7.392], [-4.208, 6.39, 8.397], [-1.949, 10.238, 9.289], [0.012, 6.064, 9.309], [-6.369, 7.419, 9.582], [-4.424, 11.61, 9.66], [2.119, 7.648, 9.69], [-2.311, 7.26, 10.044], [0.577, 4.649, 11.296], [-4.409, 3.98, 11.446], [-4.677, 6.524, 12.44], [-1.912, 4.303, 12.521], [0.183, 7.283, 12.457], [0.833, 2.223, 12.543], [-2.688, 9.262, 12.658], [3.008, 5.278, 12.553], [-2.267, 6.786, 14.126], [-4.416, 3.912, 14.152], [-1.592, 1.858, 14.132], [-5.121, 8.8, 14.177], [0.516, 4.828, 14.134], [-7.112, 5.816, 14.186], [-4.707, 6.332, 15.84], [-1.937, 4.35, 15.83], [0.835, 2.376, 15.868], [-2.633, 9.271, 15.907], [0.15, 7.31, 15.81], [2.937, 5.34, 15.863], [-5.075, 8.784, 17.538], [-2.274, 6.808, 17.504], [0.496, 4.844, 17.47], [-7.143, 5.826, 17.522], [-4.371, 3.866, 17.462], [-1.598, 1.895, 17.504], [-4.714, 6.322, 19.186], [-1.935, 4.352, 19.157], [0.85, 2.382, 19.193], [-2.629, 9.275, 19.211], [0.152, 7.305, 19.154], [2.939, 5.338, 19.164], [-5.056, 8.778, 20.894], [-2.289, 6.818, 20.826], [0.5, 4.835, 20.81], [-7.143, 5.836, 20.844], [-4.37, 3.861, 20.816], [-1.588, 1.891, 20.819], [-4.705, 6.327, 22.543], [-1.94, 4.35, 22.483], [0.863, 2.386, 22.546], [-2.619, 9.285, 22.566], [0.14, 7.29, 22.489], [2.942, 5.341, 22.445]]}, "structure_relaxed_in_r2scan": {"lattice_angstrom": [[4.176, 5.905, 0.0], [-8.351, 5.905, 0.0], [-3.983, -1.436, 40.109]], "species": ["Ir", "Ir", "Ir", "Ir", "Ir", "Ir", "Y", "Y", "Y", "Y", "Y", "Y", "As", "Sb", "Ga", "Sb", "Ga", "Sb", "Y", "As", "As", "Ga", "As", "Ga", "Ga", "Ga", "Ga", "Ga", "Sb", "Sb", "Sb", "As", "Ga", "As", "Ga", "As", "Ga", "Ga", "Sb", "Ga", "Sb", "Ga", "Sb", "As", "Ga", "As", "Ga", "As", "Ga", "Ga", "Sb", "Ga", "Sb", "Ga", "Sb", "As", "Ga", "As", "Ga", "As", "Ga", "Ga", "Sb", "Ga", "Sb", "Ga", "Sb", "As", "Ga", "As", "As", "Ga", "Ga", "Ga", "Y", "Ga", "Sb", "Ga", "Sb", "Sb", "As", "As", "Y", "Y", "Y", "Y", "Y", "Y", "Ir", "Ir", "Ir", "Ir", "Ir", "Ir", "Y", "Y", "Y", "Y", "Y", "Y", "Ir", "Ir", "Ir", "Ir", "Ir", "Ir", "Y", "Y", "Y", "Y", "Y", "Y", "Ir", "Ir", "Ir", "Ir", "Ir", "Ir", "Y", "Y", "Y", "Y", "Y", "Y"], "cartesian_positions_angstrom": [[-5.973, 9.251, -15.898], [-2.476, 2.364, -15.835], [-0.352, 5.295, -15.819], [-3.165, 7.277, -15.818], [-8.152, 6.268, -15.781], [-5.208, 4.335, -15.781], [-5.713, 6.85, -14.381], [1.917, 5.48, -14.097], [-0.318, 2.656, -14.078], [-0.416, 7.85, -14.003], [-3.49, 9.537, -13.964], [-2.566, 5.172, -13.968], [-5.107, 4.476, -13.02], [-6.13, 8.907, -12.154], [-4.379, 11.596, -11.702], [1.918, 7.574, -11.683], [-0.301, 5.565, -11.674], [-2.582, 7.319, -11.555], [-5.506, 6.178, -10.816], [-4.038, 10.517, -9.319], [-0.036, 4.527, -9.377], [-6.2, 9.228, -9.489], [-4.146, 4.307, -9.294], [-2.089, 8.864, -9.447], [-2.039, 3.026, -9.397], [-4.186, 5.726, -7.295], [-0.039, 5.834, -7.278], [-4.132, 11.781, -7.228], [-6.213, 7.441, -7.419], [-2.146, 7.368, -7.299], [2.089, 7.368, -7.304], [-4.176, 4.429, -5.22], [-2.088, 8.96, -5.22], [-4.176, 10.334, -5.22], [2.088, 3.055, -5.22], [0.0, 4.429, -5.22], [-2.088, 3.055, -5.22], [-4.176, 5.803, -3.132], [-2.088, 7.381, -3.132], [-4.176, 11.708, -3.132], [-6.264, 7.381, -3.132], [0.0, 5.803, -3.132], [2.088, 7.381, -3.132], [-4.176, 4.429, -1.044], [-2.088, 8.96, -1.044], [-4.176, 10.334, -1.044], [2.088, 3.055, -1.044], [0.0, 4.429, -1.044], [-2.088, 3.055, -1.044], [-4.176, 5.803, 1.044], [-2.088, 7.381, 1.044], [-4.176, 11.708, 1.044], [-6.264, 7.381, 1.044], [0.0, 5.803, 1.044], [2.088, 7.381, 1.044], [-4.176, 4.429, 3.132], [-2.088, 8.96, 3.132], [-4.176, 10.334, 3.132], [2.088, 3.055, 3.132], [0.0, 4.429, 3.132], [-2.088, 3.055, 3.132], [-4.176, 5.803, 5.22], [-2.088, 7.381, 5.22], [-4.176, 11.708, 5.22], [-6.264, 7.381, 5.22], [0.0, 5.803, 5.22], [2.088, 7.381, 5.22], [-4.226, 4.292, 7.166], [-3.292, 8.22, 7.308], [-4.412, 10.405, 7.344], [-0.087, 4.534, 7.302], [-2.074, 3.077, 7.374], [1.892, 3.042, 7.409], [-4.205, 6.385, 8.468], [-1.941, 10.144, 9.217], [0.05, 6.051, 9.269], [-6.418, 7.375, 9.596], [-4.446, 11.543, 9.651], [2.14, 7.662, 9.69], [-2.288, 7.2, 10.087], [0.601, 4.639, 11.202], [-4.387, 3.98, 11.374], [-4.64, 6.516, 12.388], [-1.89, 4.307, 12.474], [0.196, 7.278, 12.427], [0.849, 2.237, 12.538], [-2.668, 9.287, 12.619], [2.991, 5.282, 12.556], [-2.262, 6.799, 14.141], [-4.398, 3.884, 14.152], [-1.588, 1.87, 14.15], [-5.092, 8.789, 14.178], [0.512, 4.815, 14.174], [-7.122, 5.813, 14.19], [-4.706, 6.32, 15.864], [-1.936, 4.344, 15.868], [0.838, 2.374, 15.916], [-2.621, 9.271, 15.937], [0.152, 7.307, 15.851], [2.929, 5.332, 15.907], [-5.074, 8.775, 17.564], [-2.276, 6.803, 17.544], [0.492, 4.845, 17.545], [-7.144, 5.821, 17.555], [-4.363, 3.863, 17.53], [-1.598, 1.892, 17.547], [-4.716, 6.315, 19.251], [-1.943, 4.348, 19.236], [0.848, 2.378, 19.27], [-2.625, 9.275, 19.276], [0.148, 7.307, 19.234], [2.938, 5.336, 19.227], [-5.057, 8.775, 20.94], [-2.292, 6.813, 20.906], [0.491, 4.833, 20.902], [-7.141, 5.838, 20.918], [-4.375, 3.859, 20.906], [-1.596, 1.89, 20.901], [-4.709, 6.338, 22.645], [-1.949, 4.346, 22.593], [0.863, 2.394, 22.658], [-2.618, 9.296, 22.656], [0.132, 7.286, 22.603], [2.927, 5.331, 22.518]]}}], "notes_on_the_results": {"notes": ["in cell 2 the two interfaces together are rich in the semiconductor's anions, as the search could choose among a face's endings and add atoms; a real contact with fewer to draw on could have another barrier", "at electron barriers under 0.19 eV the Fermi level is inside r²SCAN's own conduction band, whose electrons may hold the barrier up", "at hole barriers under −0.03 eV the Fermi level is inside r²SCAN's own valence band, whose holes may hold the barrier up", "in all of its cells the two crystals have mixed, so the interface isn't abrupt: the barrier there is that of the mixed layer found, and not of the contact's own crystal and face, and the interface energy includes the heat of that reaction, as far as this thin cell and short search let it go", "the search could add or remove atoms at the chemical potentials given, as if from a reservoir, and the interface energy includes what that gained; had the two crystals been their only source, with pure elements left over or the alloy's proportions shifted, the same cells would give 0.53 J/m², or less if those elements reacted in turn"]}, "run_times": ["structure search with the learned potential PET-MAD, 2 runs (86 to 124 atoms): 421 to 551 s each on 16 vCPUs (AMD EPYC, Intel Xeon).", "r²SCAN relaxation in our DFT code, 2 runs (86 to 124 atoms): 94 to 524 s each on 16 vCPUs (AMD EPYC, Intel Xeon).", "r²SCAN single point in our DFT code (86 atoms): 614 s on 16 vCPUs (Intel Xeon).", "r²SCAN single point in our DFT code (124 atoms): 235 s on 16 vCPUs (AMD EPYC)."]}